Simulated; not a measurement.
{"formula": "Zr3SbS8", "space_group": "R-3m", "property": "electric field gradients and quadrupole couplings", "method": {"name": "r²SCAN+rVV10", "program": "dft", "known_error": "In our tests on 74 crystals, 83 quadrupole couplings of various elements lay typically 10% from the measured ones, and within 25% four times in five, though small ones can be far off."}, "notes": ["The gradients are for atoms at rest. Vzz is the tensor's principal value of largest size. A coupling is the size of eQVzz/h, for the isotope's tabulated quadrupole moment Q (Stone, IAEA, INDC(NDS)-0833, 2021). A site's number counts its element's sites in the structure's order.", "Spin–orbit coupling is left out, which can move the gradients at and beside Sb. In our tests it moved some heavy elements' by next to nothing, and Bi's in Bi₂Se₃ by over half."], "caution": "Some of these results are doubtful; see the notes after them.", "structure": {"cell": {"a": 7.419, "c": 17.821}, "sites": [["Zr", "9d", 0.5, 0, 0.5], ["Sb", "3b", 0, 0, 0.5], ["S", "6c", 0, 0, 0.2468], ["S", "18h", 0.1656, 0.8344, 0.086]], "relaxed_in": "r²SCAN+rVV10", "starting_structure": "a calculated one from the Alexandria database"}, "values": {"sites": {"Zr": {"Vzz_1e21_V_per_m2": -0.74, "asymmetry": 0.91, "isotope": "91Zr", "quadrupole_coupling_size_MHz": 3.13, "highest_NQR_line_MHz": 0.841}, "Sb": {"Vzz_1e21_V_per_m2": -3.52, "asymmetry": 0.0, "Vzz_axis": "along c", "isotope": "121Sb", "quadrupole_coupling_size_MHz": 46.2, "highest_NQR_line_MHz": 13.9}, "S1": {"Vzz_1e21_V_per_m2": -0.6, "asymmetry": 0.0, "isotope": "33S", "quadrupole_coupling_size_MHz": 1.01, "highest_NQR_line_MHz": 0.504}, "S2": {"Vzz_1e21_V_per_m2": 10.2, "asymmetry": 0.08, "isotope": "33S", "quadrupole_coupling_size_MHz": 17.1, "highest_NQR_line_MHz": 8.54}}}, "ground_state": {"method": "r²SCAN+rVV10", "program": "dft", "energy_above_hull_meV_per_atom": 57, "magnetic_order": "none"}, "notes_on_the_results": {"notes": ["By Löwdin's projections, Sb's p orbital along the axis of Vzz holds 0.79 electrons, and the two across it 0.78 each on average. These counts move charge from anions to cations, so they compare only between sites with like neighbours, and to about 0.03 electron. In our tests an imbalance of under 0.2 electron followed the gradient poorly.", "At Zr, S1 and S2, a coarser mesh of k-points may change the gradient by up to a quarter, or by 0.04 × 10²¹ V/m² where it is small.", "Where the asymmetry is near 1, Vzz's sign and axis say little.", "The remaining notes are on the crystal's structure and ground state.", "The crystal's relaxation began in space group C2/m with 12 atoms in the primitive cell, and ended within 0.03 Å of the higher symmetry of space group R-3m.", "The ground state's Fermi level lies about 0.4 eV below a gap of about 0.5 eV, with 1 hole between them for every 12 atoms."]}, "run_times": {"this_property": ["r²SCAN+rVV10 single point with electric field gradients, 2 runs (12 atoms): 13 s (7×7×7 k-mesh) and 23 s (700 k-points) on 16 vCPUs (AMD EPYC).", "r²SCAN+rVV10 single point (12 atoms, 7×7×7 k-mesh): 18 s on 16 vCPUs (AMD EPYC).", "Together these used 14 vCPU-minutes."]}}